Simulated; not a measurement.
{"formula": "Ta5Se8", "space_group": "C2/m", "property": "surface energy and work function", "of": {"face": "(1 1 -1)", "termination": "Se, with Se at 0.09 Å and TaSe2 at 0.45 Å beneath it as cut"}, "method": {"name": "r²SCAN on a slab", "program": "dft", "known_error": "In our r²SCAN tests on four faces of Fe and Ni, work functions were 0.25 to 1.0 eV too low, and Fe's mean surface energy matched measurement; other magnets' are untested."}, "notes": ["The slab was started in the crystal's magnetic order, and no other was tried at the face.", "The surface stress is rough: in our test on one face of a metal, it went from 0.8 to 1.9 N/m with the mesh and the thickness.", "The moments are sizes, for each element's outermost atoms, however deep those lie. Each is within a sphere whose radius is about 0.4 of its atom's shortest bond, so a change in that bond at the face changes the value by that alone.", "The cut breaks 8.0 Ta–Se (2.75 to 2.79 Å) bonds per nm², for the two new faces together.", "The slab is bare and stoichiometric. A learned potential (PET-OMat) chose its cut and starting positions, from which r²SCAN relaxed it. A reconstruction may have been missed, and no other thickness was tried.", "The values leave out spin–orbit coupling.", "The remaining notes are on the crystal's structure and ground state.", "The magnetic orders were compared without spin–orbit coupling, which is strong on Ta, and can change which is lowest.", "r²SCAN can give a metal moments that are too large, or that the real one lacks, and can choose the wrong order."], "caution": "Some of these results are doubtful; see the notes after them.", "structure": {"cell": {"a": 12.376, "b": 7.289, "c": 8.609, "beta": 134.56}, "sites": [["Ta", "2a", 0, 0, 0], ["Ta", "4h", 0, 0.3072, 0.5], ["Ta", "4i", 0.2866, 0, 0.0652], ["Se", "4i", 0.0112, 0, 0.3175], ["Se", "4i", 0.427, 0, 0.6617], ["Se", "8j", 0.2061, 0.2571, 0.1721]], "relaxed_in": "r²SCAN", "starting_structure": "a guess, made by putting other elements into another crystal's structure, and relaxing or resizing it with learned potentials", "slab": {"atoms": 52, "thickness_A": 11.1, "surface_cell": {"a": 7.14, "b": 14.36, "gamma": 104.0}}}, "values": {"surface_energy_J_per_m2": 0.38, "work_function_eV": 4.46, "tensile_surface_stress_averaged_over_directions_N_per_m": 1.1, "outer_atoms_move_out_from_slab_middle_A": {"Se": 0.03}, "moment_within_spheres_of_topmost_atoms_μB": {"Ta": 0.03}, "their_moment_within_spheres_in_the_crystal_μB": {"Ta": 0.07}}, "ground_state": {"method": "r²SCAN", "program": "dft", "energy_above_hull_meV_per_atom": 31, "magnetic_order": "antiferromagnetic"}, "notes_on_the_results": {"notes": ["The atoms of so soft a crystal can stay where the learned potential left them, with forces under the limit, so the outer atoms' moves are unsure."]}, "run_times": {"this_property": ["The learned potential PET-OMat, first guess at the structure, which DFT may not use (26 atoms): 13 s on 4 vCPUs (Intel Xeon).", "The learned potential PET-OMat, screening and relaxations of candidate slabs, 3 runs (at most 96 atoms): from 71 s (1 face) to 3.0 min (10 faces) on 16 vCPUs, summing to 5.5 min.", "r²SCAN relaxation in a fixed cell, 6 runs (spin-polarised, cell with vacuum): from 2.5 min (52 atoms, 15 k-points, 8 steps) to 15 min (52 atoms, 18 k-points, 10 steps) on 16 vCPUs, summing to 51 min.", "r²SCAN single point, 8 runs (spin-polarised): from 2.6 min (26 atoms, 64 k-points, cell with vacuum) to 20 min (52 atoms, 240 k-points) on 16 vCPUs (Intel Xeon), summing to 55 min.", "Together these used 30 vCPU-hours.", "These runs were for 4 cuts of its faces together."]}}